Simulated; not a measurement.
{"formula": "BiInSeS2", "space_group": "P2_1/m", "property": "orbital make-up of the electronic states", "method": {"name": "r²SCAN+rVV10, with Löwdin's projections of the states", "program": "our DFT code", "known_error": "In our tests on 61 crystals, our DFT code and VASP agreed within 0.05 eV on a centre and 1 point on a share nine times in ten, but another choice of orbitals often changes a share by 10 to 60% of itself, and typically moves a centre by 0.1 eV, or by 0.3 for an early metal's d and 0.7 for a metal's p."}, "notes": ["Our DFT code projects the states on free atoms' orbitals, made orthogonal by Löwdin's method, and our own script averages over energy, so counts and shares are approximate.", "A shell's centre is the mean energy of the middle 80% of its filled states, over all its element's atoms, and its marks are the means around their 10% and 90% points. Its count includes its share of the bonds, so a formally empty shell has one too.", "Energies are from the valence-band top, and states are counted down to −17 eV. A shell may have gaps between its marks, so its centre is a mean and needn't be a level. Weight in a distant band can pull a mark far out, and the centre too.", "The shares of the highest filled and the lowest empty state are means over any states that are degenerate with them. Those within 0.3 eV can differ, since a flatter band nearby can outweigh that state.", "The rest of the states lies in shells that aren't named, such as most elements' outer s, or in no orbital, as between the atoms.", "These states are calculated without spin–orbit coupling, which would split Bi 6p, In 5p and Se 4p.", "The remaining notes are on the crystal's structure and ground state.", "Without spin–orbit coupling, the gap in r²SCAN+rVV10 of a compound of Pb, Bi or Po can be far wider than the real one, as it is in PbTe and Bi₂Te₃.", "With spin–orbit coupling a gap in r²SCAN+rVV10 is usually too narrow, so it needn't be nearer the real one than the gap without."], "values": {"filled_shells": {"Bi 6s": {"electrons_per_atom": 1.9, "centre_eV": -9.92, "lower_mark_eV": -13.6, "upper_mark_eV": -3.0}, "Bi 6p": {"electrons_per_atom": 2.2, "centre_eV": null, "lower_mark_eV": null, "upper_mark_eV": -1.7}, "In 5s": {"electrons_per_atom": 1.0, "centre_eV": -5.72, "lower_mark_eV": -12.2, "upper_mark_eV": -3.3}, "In 5p": {"electrons_per_atom": 1.6, "centre_eV": null, "lower_mark_eV": null, "upper_mark_eV": -1.5}, "Se 4p": {"electrons_per_atom": 4.6, "centre_eV": -2.03, "lower_mark_eV": -4.9, "upper_mark_eV": -0.4}, "S 3p": {"electrons_per_atom": 4.6, "centre_eV": -2.17, "lower_mark_eV": -4.8, "upper_mark_eV": -0.5}}, "shares_within_0.3_eV_of_the_valence_band_top_percent": {"S 3p": 55, "Se 4p": 32, "Bi 6s": 9, "Bi 6p": 1, "In 5p": 1, "the rest": 2}, "shares_within_0.3_eV_of_the_conduction_band_bottom_percent": {"Bi 6p": 28, "In 5s": 27, "S 3p": 24, "Se 4p": 8, "Bi 6s": 2, "In 5p": 1, "the rest": 10}, "shares_of_the_highest_filled_state_percent": {"S 3p": 63, "Se 4p": 26, "Bi 6s": 9, "Bi 6p": 1, "the rest": 1}, "shares_of_the_lowest_empty_state_percent": {"Bi 6p": 33, "In 5s": 26, "S 3p": 20, "Se 4p": 6, "Bi 6s": 2, "the rest": 12}}, "structure": {"cell": {"a": 6.609, "b": 3.978, "c": 9.954, "beta": 92.11}, "sites": [["Bi", "2e", 0.1137, 0.25, 0.3564], ["In", "2e", 0.7354, 0.25, 0.9876], ["Se", "2e", 0.0738, 0.25, 0.8434], ["S", "2e", 0.4312, 0.25, 0.145], ["S", "2e", 0.7561, 0.25, 0.4747]], "relaxed_in": "r²SCAN+rVV10", "starting_structure": "a calculated one, made by putting other elements into a structure from the Materials Project or the Crystallography Open Database and relaxing it with the learned potential PET-OMat"}, "ground_state": {"method": "r²SCAN+rVV10", "program": "our DFT code", "energy_above_hull_meV_per_atom": 46, "magnetic_order": "none"}, "notes_on_the_results": {"notes": ["Part of Bi 6p lies far down, among the s bands, which pull its lower mark down to −11.7 eV, and can pull its centre too, which comes out at −4.07 eV, so neither is given as a value.", "Part of In 5p lies far down, among the s bands, which pull its lower mark down to −12.8 eV, and can pull its centre too, which comes out at −5.83 eV, so neither is given as a value."]}, "run_times": {"this_property": ["Our DFT code, r²SCAN+rVV10 single point with density of states (10 atoms, 84 k-points, 756-point k-mesh for the density of states): 27 s on 16 vCPUs (AMD EPYC)."]}}